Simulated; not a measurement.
{"material": "amorphous InTaO₄ on monolayer MoS₂", "family": "amorphous insulators on monolayer channels", "design": {"channel": "MoS2", "host": "In", "guest": "Ta", "share": 0.5, "nitrogen": 0}, "what": "one cell of amorphous InTaO₄", "formula": "In18Ta18O72", "method": "Quenched from the melt with the learned potential PET-MAD, which also gave the vibrations, and relaxed with its cell in r²SCAN (our DFT code). The gap with vibrations is from one snapshot, so its difference from the gap at rest is noisy. A gap is at Γ. It passes over one filled level for every 20 anions, and up to as many empty ones that are spread over fewer than ten atoms. The optical permittivity is from r²SCAN in VASP.", "check_against_measurements": {"summary": "This method failed its check, against 20 barriers for holes by photoemission on MoS₂ and WS₂ of one or more layers. A change of insulator was 1.31 eV off (root mean square), where 0.5 was allowed and predicting no change gives 1.28. The values were 1.0 eV off, and the worst, one each of TiO₂ and ZnO, 2.5 eV. Three changes of channel on silica were 0.95 eV off, against 0.57. Six conduction edges by internal photoemission were from 0.4 eV too low to 1.4 eV too high. These figures are from before hydrogen was tethered to the anions in the melt. The channel's gap, which the barrier for electrons subtracts, is unchecked, as are the density, the permittivity and the bonds.", "properties": {}}, "caveats": ["By our own rule, a cell is partly crystallised if its cations' strongest Bragg peak is over half a perfect crystal's. Glassy ones have 0.15 to 0.4 of it, and some lie between.", "The hybrid's gaps of these glasses can miss those of real films by about 2 eV either way. Silica's is 9.9 eV against a measured 8.9 (Afanas'ev and Stesmans, 2000)."], "quench_ps": 15.0, "partly_crystallised": false, "density_g_cm3": 7.635, "optical_permittivity_zz": 4.315, "gap_ev": {"r2scan": 3.272, "hse06": 4.299, "dielectric_dependent_pbe0": 4.875, "dielectric_dependent_pbe0_with_vibrations": 4.681}, "cations": {"In": {"anions_around": 5.611, "median_bond_angstrom": 2.159}, "Ta": {"anions_around": 6.111, "median_bond_angstrom": 2.004}}, "largest_force_left_ev_angstrom": 0.044, "structure_from_learned_potential": {"lattice_angstrom": [[11.227, 0.0, 0.0], [0.0, 11.227, 0.0], [0.0, 0.0, 11.227]], "sites_fractional": [["O", 0.3484, 0.7711, 0.4365], ["O", 0.5953, 0.4073, 0.3396], ["O", 0.6004, 0.159, 0.4027], ["O", 0.3598, 0.0219, 0.0023], ["O", 0.3417, 0.0954, 0.6999], ["O", 0.3442, 0.861, 0.6379], ["Ta", 0.8291, 0.9385, 0.087], ["Ta", 0.3125, 0.6332, 0.3324], ["Ta", 0.6455, 0.9561, 0.8181], ["O", 0.2277, 0.4893, 0.2705], ["Ta", 0.8747, 0.3201, 0.0748], ["O", 0.7137, 0.9928, 0.2095], ["O", 0.7174, 0.1039, 0.7493], ["Ta", 0.5862, 0.7132, 0.1703], ["Ta", 0.9236, 0.4742, 0.7834], ["O", 0.7715, 0.2275, 0.9914], ["In", 0.8848, 0.7444, 0.7044], ["O", 0.1683, 0.1225, 0.277], ["O", 0.5028, 0.155, 0.1587], ["O", 0.8085, 0.3366, 0.8008], ["In", 0.3172, 0.8611, 0.0884], ["In", 0.8469, 0.1043, 0.3073], ["In", 0.7873, 0.8303, 0.3802], ["O", 0.7702, 0.4596, 0.1009], ["O", 0.9553, 0.2124, 0.4153], ["O", 0.3446, 0.376, 0.6399], ["In", 0.8551, 0.6223, 0.0383], ["O", 0.2356, 0.7318, 0.1994], ["O", 0.542, 0.2365, 0.6259], ["O", 0.9083, 0.9058, 0.2514], ["In", 0.059, 0.7973, 0.2346], ["O", 0.18, 0.1873, 0.5222], ["O", 0.0145, 0.6085, 0.1476], ["O", 0.0975, 0.4838, 0.8036], ["Ta", 0.4864, 0.8463, 0.5368], ["O", 0.6771, 0.6791, 0.3142], ["In", 0.8721, 0.155, 0.8456], ["O", 0.4941, 0.3508, 0.0606], ["O", 0.3809, 0.5894, 0.8176], ["In", 0.2306, 0.3737, 0.4844], ["O", 0.1988, 0.2455, 0.7574], ["O", 0.9462, 0.4473, 0.9663], ["O", 0.2472, 0.2289, 0.0552], ["Ta", 0.9157, 0.3441, 0.5009], ["Ta", 0.067, 0.8869, 0.9287], ["In", 0.1004, 0.1305, 0.1072], ["In", 0.343, 0.9434, 0.816], ["O", 0.5058, 0.8754, 0.8531], ["O", 0.3522, 0.327, 0.8917], ["O", 0.5729, 0.956, 0.6361], ["Ta", 0.1951, 0.7971, 0.5405], ["O", 0.0369, 0.3383, 0.1644], ["In", 0.4644, 0.4861, 0.9415], ["Ta", 0.1395, 0.1094, 0.6803], ["O", 0.8495, 0.4938, 0.4411], ["O", 0.5682, 0.4511, 0.5592], ["O", 0.7545, 0.2834, 0.552], ["O", 0.9314, 0.989, 0.9255], ["O", 0.155, 0.8961, 0.374], ["O", 0.0126, 0.2296, 0.9595], ["O", 0.7397, 0.7683, 0.1017], ["O", 0.4931, 0.157, 0.8698], ["Ta", 0.1194, 0.4829, 0.1464], ["In", 0.2002, 0.638, 0.8281], ["O", 0.3749, 0.285, 0.4041], ["O", 0.5842, 0.8827, 0.4041], ["O", 0.9794, 0.1126, 0.6988], ["O", 0.3448, 0.5283, 0.463], ["O", 0.0624, 0.45, 0.4582], ["O", 0.4566, 0.6264, 0.2566], ["O", 0.972, 0.3493, 0.6548], ["In", 0.1598, 0.3402, 0.911], ["Ta", 0.9848, 0.618, 0.477], ["O", 0.546, 0.3914, 0.7962], ["O", 0.4894, 0.8534, 0.1649], ["O", 0.1651, 0.9719, 0.5738], ["O", 0.5386, 0.6937, 0.5768], ["O", 0.7964, 0.2718, 0.2288], ["O", 0.7057, 0.9797, 0.9742], ["O", 0.2427, 0.8006, 0.9244], ["Ta", 0.3989, 0.2487, 0.7431], ["O", 0.5554, 0.615, 0.0435], ["O", 0.952, 0.8062, 0.0433], ["In", 0.6878, 0.092, 0.5633], ["O", 0.8058, 0.0016, 0.4583], ["Ta", 0.2198, 0.0503, 0.4107], ["O", 0.2134, 0.4995, 0.0108], ["O", 0.2325, 0.6652, 0.6431], ["O", 0.7544, 0.8479, 0.7708], ["O", 0.3807, 0.0155, 0.3968], ["O", 0.8538, 0.6184, 0.8516], ["Ta", 0.4118, 0.1891, 0.0186], ["In", 0.5378, 0.0181, 0.2775], ["Ta", 0.6757, 0.3651, 0.6947], ["In", 0.631, 0.3353, 0.1752], ["O", 0.8077, 0.7126, 0.5301], ["In", 0.4089, 0.5583, 0.6375], ["O", 0.9183, 0.0916, 0.1303], ["O", 0.1483, 0.6663, 0.4203], ["O", 0.9335, 0.6996, 0.3412], ["O", 0.9664, 0.5813, 0.6485], ["O", 0.1553, 0.9986, 0.8222], ["O", 0.1372, 0.9395, 0.0853], ["In", 0.6808, 0.5796, 0.4781], ["O", 0.0442, 0.7644, 0.8169], ["Ta", 0.5274, 0.3053, 0.4523], ["O", 0.0264, 0.7776, 0.5648], ["O", 0.7536, 0.5075, 0.6742]]}, "structure_after_r2scan": {"lattice_angstrom": [[11.115, 0.093, -0.054], [0.093, 11.043, -0.027], [-0.054, -0.027, 11.476]], "sites_fractional": [["O", 0.3486, 0.769, 0.4377], ["O", 0.5943, 0.4164, 0.352], ["O", 0.6137, 0.1542, 0.3986], ["O", 0.3605, 0.0054, 0.9886], ["O", 0.3386, 0.0915, 0.7015], ["O", 0.3463, 0.857, 0.6381], ["Ta", 0.8281, 0.9463, 0.0843], ["Ta", 0.3167, 0.6288, 0.3374], ["Ta", 0.6352, 0.9849, 0.8181], ["O", 0.2282, 0.4843, 0.2756], ["Ta", 0.8736, 0.3214, 0.0733], ["O", 0.7108, 0.0024, 0.2034], ["O", 0.7116, 0.1407, 0.7425], ["Ta", 0.5897, 0.7071, 0.1722], ["Ta", 0.9177, 0.4786, 0.7808], ["O", 0.7723, 0.2302, 0.9882], ["In", 0.8756, 0.7566, 0.7036], ["O", 0.1886, 0.1225, 0.2769], ["O", 0.4681, 0.1283, 0.1634], ["O", 0.8126, 0.339, 0.8047], ["In", 0.314, 0.8549, 0.0886], ["In", 0.8263, 0.1237, 0.3051], ["In", 0.7899, 0.8275, 0.3744], ["O", 0.7751, 0.4753, 0.1016], ["O", 0.9516, 0.2179, 0.41], ["O", 0.3378, 0.3773, 0.6482], ["In", 0.8566, 0.6296, 0.0283], ["O", 0.2391, 0.7259, 0.2033], ["O", 0.5353, 0.2326, 0.6223], ["O", 0.905, 0.8931, 0.2339], ["In", 0.0631, 0.7925, 0.2429], ["O", 0.1766, 0.1888, 0.5242], ["O", 0.0198, 0.6172, 0.1434], ["O", 0.0944, 0.4846, 0.8093], ["Ta", 0.4857, 0.8573, 0.5329], ["O", 0.681, 0.6726, 0.3107], ["In", 0.8768, 0.1589, 0.8453], ["O", 0.5015, 0.3354, 0.0615], ["O", 0.3831, 0.5843, 0.8185], ["In", 0.2339, 0.3724, 0.4888], ["O", 0.1916, 0.2455, 0.758], ["O", 0.9382, 0.4522, 0.9632], ["O", 0.2493, 0.2165, 0.0491], ["Ta", 0.9146, 0.3459, 0.5048], ["Ta", 0.0644, 0.8861, 0.9278], ["In", 0.101, 0.1306, 0.1164], ["In", 0.3418, 0.9336, 0.8134], ["O", 0.5166, 0.8735, 0.8363], ["O", 0.3554, 0.3129, 0.8917], ["O", 0.5724, 0.9687, 0.6282], ["Ta", 0.1969, 0.7964, 0.5412], ["O", 0.0397, 0.3428, 0.1624], ["In", 0.4597, 0.4736, 0.9426], ["Ta", 0.1341, 0.1085, 0.6809], ["O", 0.8474, 0.4952, 0.4445], ["O", 0.569, 0.4449, 0.5675], ["O", 0.7522, 0.2783, 0.5468], ["O", 0.9341, 0.0027, 0.9377], ["O", 0.1548, 0.9014, 0.376], ["O", 0.0136, 0.2314, 0.9655], ["O", 0.7303, 0.7721, 0.0969], ["O", 0.5026, 0.1359, 0.8653], ["Ta", 0.1253, 0.4862, 0.1478], ["In", 0.1989, 0.6366, 0.8202], ["O", 0.38, 0.2743, 0.4127], ["O", 0.5926, 0.8786, 0.4038], ["O", 0.9709, 0.1064, 0.6947], ["O", 0.3494, 0.5231, 0.4659], ["O", 0.0627, 0.4511, 0.4659], ["O", 0.4603, 0.6198, 0.2632], ["O", 0.9717, 0.3477, 0.6562], ["In", 0.1592, 0.3372, 0.9134], ["Ta", 0.9848, 0.6197, 0.4832], ["O", 0.5462, 0.3796, 0.7977], ["O", 0.4862, 0.8467, 0.1687], ["O", 0.1661, 0.9731, 0.5723], ["O", 0.5385, 0.6974, 0.5719], ["O", 0.7842, 0.2878, 0.2198], ["O", 0.7021, 0.9847, 0.9695], ["O", 0.2397, 0.7941, 0.9249], ["Ta", 0.3977, 0.2454, 0.7407], ["O", 0.5549, 0.5894, 0.06], ["O", 0.9389, 0.807, 0.0225], ["In", 0.7117, 0.0806, 0.5651], ["O", 0.8199, 0.0002, 0.4461], ["Ta", 0.2253, 0.0534, 0.4154], ["O", 0.2231, 0.4898, 0.017], ["O", 0.2339, 0.6604, 0.6414], ["O", 0.7662, 0.8992, 0.7534], ["O", 0.3889, 0.0043, 0.4213], ["O", 0.8428, 0.6277, 0.8432], ["Ta", 0.4139, 0.1733, 0.0179], ["In", 0.5379, 0.0125, 0.2829], ["Ta", 0.6752, 0.3469, 0.6976], ["In", 0.628, 0.3929, 0.1788], ["O", 0.8059, 0.7162, 0.5306], ["In", 0.4147, 0.5593, 0.6391], ["O", 0.9168, 0.1035, 0.1407], ["O", 0.1495, 0.667, 0.422], ["O", 0.9347, 0.6982, 0.3463], ["O", 0.964, 0.587, 0.6504], ["O", 0.1501, 0.9966, 0.8186], ["O", 0.1338, 0.9338, 0.0857], ["In", 0.6771, 0.579, 0.4842], ["O", 0.042, 0.7682, 0.8116], ["Ta", 0.5353, 0.2987, 0.4553], ["O", 0.0274, 0.7809, 0.5648], ["O", 0.7562, 0.4941, 0.6721]]}, "run_times": ["r²SCAN and HSE06 on the channel in our DFT code, 2 runs (3 to 12 atoms): 8 to 30 s each on 16 vCPUs (AMD EPYC, Intel Xeon).", "melt, quench and vibrations of the glass with PET-MAD, 6 runs (108 atoms): 1,815 to 2,124 s each on 4 vCPUs (AMD EPYC).", "r²SCAN relaxation of the glass in our DFT code, 6 runs (108 atoms): 241 to 476 s each on 16 vCPUs (AMD EPYC).", "levels of the glass in our DFT code, once with HSE06 and twice with dielectric-dependent PBE0, 6 runs (108 atoms): 308 to 527 s each on 16 vCPUs (AMD EPYC, Intel Xeon).", "melt and quench of the film with PET-MAD, 16 runs (126 atoms): 1,960 to 2,379 s each on 4 vCPUs (AMD EPYC).", "relaxation of the sheet on the film with PET-MAD and D3, 16 runs (162 atoms): 306 to 633 s each on 4 vCPUs (AMD EPYC, Intel Xeon).", "r²SCAN+rVV10 relaxation of the stack in our DFT code, 16 runs (162 atoms): 56 to 187 s each on 16 vCPUs (AMD EPYC, Intel Xeon)."]}